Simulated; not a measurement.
{"formula": "InSn2I5", "space_group": "I4/mcm", "property": "band gap", "method": {"name": "HSE06, without phonons or spin–orbit coupling, but for the values that name the coupling", "program": "dft", "known_error": "In our tests on 31 oxides and halides of Zn, Cd, Ga, In, Ge, Sn or Sb, HSE06's gap was nearly always narrower than the measured one, by 0.55 eV on average."}, "notes": ["HSE06's band edges were sought on its k-mesh, at points where the ground state's bands lie at or near their edges, and where its own levels pointed to a narrower gap. So a place that symmetry doesn't fix is usually taken from those bands, and is only rough.", "The change that spin–orbit coupling makes to the gap is from HSE06 made self-consistent with it.", "Coordinates of k are in the reciprocal axes of the conventional cell."], "values": {"band_gap_eV": 1.83, "gap_type": "indirect", "valence_top_at": "near k = (0.63, 0.01, 0)", "conduction_bottom_at": "zone-boundary point k = (0, 0, 1)", "least_direct_gap_eV": 1.99, "least_direct_gap_at": "Γ", "band_gap_with_spin_orbit_eV": 1.71, "least_direct_gap_with_spin_orbit_eV": 1.86}, "structure": {"cell": {"a": 8.766, "c": 15.226}, "sites": [["In", "4a", 0, 0, 0.25], ["Sn", "8h", 0.1724, 0.6724, 0], ["I", "4c", 0, 0, 0], ["I", "16l", 0.159, 0.659, 0.3584]], "relaxed_in": "r²SCAN+rVV10", "starting_structure": "a calculated one from the Materials Project"}, "ground_state": {"method": "r²SCAN+rVV10", "program": "dft", "energy_above_hull_meV_per_atom": 12, "band_gap_eV": 1.45, "band_gap_with_spin_orbit_eV": 1.34, "magnetic_order": "none"}, "notes_on_the_results": {"notes": ["At their nearest, the two edges' k-points lie 0.27 Å⁻¹ apart."]}, "run_times": {"this_property": ["HSE06 single point with band energies, 2 runs (16 atoms): 27 s (2×2×2 k-mesh, bands at 1 k-point) and 83 s (3×3×3 k-mesh, bands at 6 k-points) on 16 vCPUs (AMD EPYC).", "HSE06+SOC single point with band energies (16 atoms, 2×2×2 k-mesh, bands at 1 k-point): 1.8 min on 32 vCPUs (AMD EPYC).", "Together these used 87 vCPU-minutes."]}}